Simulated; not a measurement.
{"formula": "C8H5MnO3", "space_group": "P2_1/c", "property": "spin–orbit splittings at the band edges", "method": {"name": "r²SCAN with spin–orbit coupling", "program": "dft", "known_error": "In our tests on 11 semiconductors with no atom heavier than tellurium, r²SCAN's split-off energies were typically 5% under the measured ones (in Carrier and Wei, arXiv:cond-mat/0403409), while its gaps are usually too narrow, and its spin splittings have had only one test against measurement (Sakano et al., arXiv:1205.3005)."}, "notes": ["The bands, and so the gap, were made self-consistent with spin–orbit coupling, with no atom moved.", "The crystal has an inversion, which with time reversal keeps every level twofold, so no band's spins are split.", "The remaining notes are on the crystal's structure and ground state.", "In a crystal of molecules, the gap in r²SCAN+rVV10 was typically 35 to 45% narrower than by G₀W₀ in our tests."], "values": {"r²SCAN_gap_without_the_coupling_eV": 3.95, "r²SCAN_gap_with_the_coupling_eV": 3.95, "valence_top_at": "Γ", "conduction_bottom_at": "Γ", "valence_spin_splitting_meV": 0, "valence_spin_splitting_coefficient_α_eV_Å": 0, "conduction_spin_splitting_meV": 0, "conduction_spin_splitting_coefficient_α_eV_Å": 0}, "structure": {"cell": {"a": 10.563, "b": 6.785, "c": 11.801, "beta": 118.96}, "sites": [["Mn", "4e", 0.2348, 0.0051, 0.2064], ["H", "4e", 0.1479, 0.5984, 0.173], ["H", "4e", 0.1719, 0.7291, 0.4801], ["H", "4e", 0.3782, 0.7019, 0.3987], ["H", "4e", 0.4164, 0.5102, 0.5874], ["H", "4e", 0.4558, 0.055, 0.6551], ["C", "4e", 0.0741, 0.5178, 0.7173], ["C", "4e", 0.1625, 0.1923, 0.0868], ["C", "4e", 0.2356, 0.8083, 0.6841], ["C", "4e", 0.2477, 0.7157, 0.5822], ["C", "4e", 0.3069, 0.1783, 0.3337], ["C", "4e", 0.3566, 0.7521, 0.8036], ["C", "4e", 0.3775, 0.6009, 0.6388], ["C", "4e", 0.4446, 0.6242, 0.775], ["O", "4e", 0.0296, 0.0377, 0.7743], ["O", "4e", 0.1176, 0.1858, 0.5088], ["O", "4e", 0.3571, 0.2106, 0.9185]], "relaxed_in": "r²SCAN+rVV10", "starting_structure": "a measured one from the Crystallography Open Database"}, "ground_state": {"method": "r²SCAN+rVV10", "program": "dft", "energy_above_hull_meV_per_atom": 308, "magnetic_order": "none"}, "notes_on_the_results": {"notes": ["Without the coupling, neither edge is a threefold level that lies clear of the other bands, so no split-off energy is given.", "The remaining notes are on the crystal's structure and ground state.", "Its volume ends 6% smaller than in the measured structure from which it began. The calculation leaves out thermal and zero-point expansion."]}, "run_times": {"this_property": ["r²SCAN single point, 2 runs (68 atoms): 18 s (18 k-points) and 27 s (60 k-points) on 16 vCPUs (Intel Xeon).", "r²SCAN single point with band energies, 2 runs (68 atoms, 18 k-points): 15 s (bands at 5 k-points) and 88 s (bands at 59 k-points) on 16 vCPUs (Intel Xeon).", "r²SCAN+SOC single point with band energies (68 atoms, 18 k-points, with a search for the band edges over many further k-points): 56 s on 16 vCPUs (Intel Xeon).", "Together these used 54 vCPU-minutes."]}}